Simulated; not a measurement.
{"subject": "Diffusion of one Cr adatom at a close-packed step of Ag(100)", "series": ["Adatoms at a close-packed step of Ag(100), in which the adatom changes", "Cr adatoms at a close-packed step of metals' fcc (100) faces, in which the substrate's metal changes"], "substrate": "The cell has Ag₈₀ and one adatom, in 11.53 × 13.21 Å at 84°, and is 24.0 Å high. It was cut from the fcc crystal (a = 4.077 Å in r²SCAN+rVV10), with close-packed rows along x, and its lowest 40 atoms are held. The slab is the vicinal (9 1 1) face, whose straight steps have no kinks and lie only four or five rows apart. The clean slab was relaxed in each semilocal method, also from one random shake, which found nothing lower by over 0.02 eV. No other reconstruction was tried, whatever the real face does.", "method": {"r²SCAN+rVV10": "Plane-wave PAW in the DFT code, with a cutoff of 510 eV (the middle of a smooth one), 3 × 3 k-points centred on Γ, Gaussian smearing of 0.15 eV extrapolated to zero, and a dipole correction. Spin is collinear, with a free moment. Each site and saddle is converged to 0.03 eV/Å on DFT's own forces, and each saddle's DFT curvature along its path is negative or nearly zero, unless a doubt says otherwise. Forces had an SCF tolerance of 1e-6 eV an atom, which is looser than the default. Each energy had the default, and the program's search for lower electronic states.", "PBEsol": "Converged in the same way at its own lattice constant (-0.6%), with a cutoff of 420 eV. Its points began at r²SCAN+rVV10's, and it had no search of its own for other sites or paths.", "RPBE": "Converged in the same way at its own lattice constant (+3.3%), with a cutoff of 420 eV. Its points began at r²SCAN+rVV10's, and it had no search of its own for other sites or paths.", "search": "The learned potential PET-OMat-S v1.0.0, corrected to this case's 26 r²SCAN+rVV10 points, proposed the structures. From 19 unlike places it found 4 sites and traced 6 paths between sites, and 1 exchange with one surface atom, of which DFT followed the lowest if it came within about 0.6 eV of the hops. Every energy here is DFT's, but which sites a saddle joins, and the stability of each point in other directions, rest on that corrected potential.", "left_out": "The energies have no zero-point or thermal part, and no spin–orbit coupling. The cell is neutral, and the surface has no defects but those named."}, "known_errors": ["Against 5 measured barriers along steps, r²SCAN+rVV10's median error is 35% (0.27 eV), and against 10 measured Ehrlich–Schwoebel barriers it is 0.15 eV (120% of their mean size), with 0.68 eV the worst. PBEsol's are 39% and 136%, and RPBE's 30% and 98%. Always guessing the median measured value would err by 18% and 0.05 eV (44%), so both miss our marks. It was noticed afterwards that one measured descent probably counts from a trap at the step's brink. Counted so, r²SCAN+rVV10's median error falls to 0.10 eV (85%), which still misses. Real steps have kinks, at which descent can be easier. On flat faces, mostly of metals, r²SCAN+rVV10's barriers have a median error of 26% against 87 measurements, which misses our mark of 20%.", "Against 26 measured adsorption energies of metal atoms, nearly all on metals, r²SCAN+rVV10's median error is 26% (0.53 eV; always guessing the measured median gives 15%), and it binds too strongly in 21. That misses our mark of 10%.", "A harder search from other starts, begun on another potential, was made for 7 random cases of this sort (1 slower one had not ended, and may do worse). It changed none of 27 barriers by over 0.03 eV, and 1 more had a value in only one of the searches. Rearranged structures are only met by chance, and it met one over 0.1 eV below the usual search's lowest in none of those cases.", "In 4 random cases at steps, one more layer with a finer k-mesh and more vacuum changed barriers by a mean of 0.02 eV (4% of their mean size) and at most 0.05 eV, and adsorption energies by a mean of 0.01 eV (1% or less of their mean size) and at most 0.01 eV. It changed one case's Ehrlich–Schwoebel barriers by more, from +0.09 to -0.06 eV by a hop, and from -0.07 to -0.16 by exchange. Wider terraces weren't tried. "], "meanings": "An adsorption energy is from the clean slab and the free atom, and is negative where the atom binds. The terrace's hop runs along the step, between the first and second rows behind the edge's own. A barrier for descending counts from the lowest site at the brink, or from the terrace's if the brink has none. An Ehrlich–Schwoebel barrier is the descent's saddle less that of the terrace's hop. In an exchange the adatom takes the place of an atom of the edge, and pushes it out to the step's foot. Exchange on the terrace and along the foot isn't covered, though on some (100) faces it is the terrace's easier move.", "energies_eV": {"barrier for hopping on the terrace": {"r²SCAN+rVV10": 0.438, "PBEsol": 0.528, "RPBE": 0.418}, "barrier for hopping along the step's foot": {"r²SCAN+rVV10": 0.291, "PBEsol": 0.345, "RPBE": 0.27}, "barrier for descending by a hop": {"r²SCAN+rVV10": 0.664, "PBEsol": 0.778, "RPBE": 0.569}, "Ehrlich–Schwoebel barrier, by a hop": {"r²SCAN+rVV10": 0.292, "PBEsol": 0.302, "RPBE": 0.188}, "barrier for descending by exchange": {"r²SCAN+rVV10": 0.444, "PBEsol": 0.45, "RPBE": 0.296}, "Ehrlich–Schwoebel barrier, by exchange": {"r²SCAN+rVV10": 0.072, "PBEsol": -0.026, "RPBE": -0.084}, "energy at the step's foot, from the terrace": {"r²SCAN+rVV10": -0.397, "PBEsol": -0.418, "RPBE": -0.3}, "adsorption energy at the step's foot": {"r²SCAN+rVV10": -2.47, "PBEsol": -2.726, "RPBE": -1.894}}, "agreement_between_methods": ["The barrier for hopping along the step's foot spans 0.075 eV among these 3 methods, or 25% of their mean size.", "They disagree on the sign of the Ehrlich–Schwoebel barrier, by exchange.", "The adsorption energy at the step's foot spans 0.832 eV among these 3 methods, or 35% of their mean size.", "Of descent by a hop and descent by exchange, descent by exchange is lower in r²SCAN+rVV10, PBEsol and RPBE."], "rates_per_second": {"about": "At 25, 100, 250 and 400 °C, for crossing one copy of that saddle from the site that its barrier counts from, by transition-state theory with no tunnelling or recrossing. Every method takes r²SCAN+rVV10's prefactors, which treat the adatom alone, on a held slab, as a quantum harmonic oscillator. The prefactors haven't been checked against measurements, and an error of 0.1 eV in a barrier changes a rate 49-fold at 25 °C and 5.6-fold at 400 °C.", "hopping on the terrace": {"prefactor": "3.3e12, 3.3e12, 3.3e12, 3.3e12 (from vibrations of 3.2, 3.2 and 4.3 THz at the site, and 2.8 and 4.6 THz across the saddle)", "r²SCAN+rVV10": "1.3e5, 4.1e6, 2.0e8, 1.7e9", "PBEsol": "4.0e3, 2.5e5, 2.7e7, 3.7e8", "RPBE": "2.9e5, 7.5e6, 3.1e8, 2.5e9", "fastest_over_slowest": "72, 31, 11, 6.7"}, "hopping along the step's foot": {"prefactor": "3.3e12, 3.3e12, 3.3e12, 3.3e12 (from vibrations of 3.0, 3.7 and 4.3 THz at the site, and 3.1 and 4.7 THz across the saddle)", "r²SCAN+rVV10": "4.0e7, 3.9e8, 5.2e9, 2.2e10", "PBEsol": "4.9e6, 7.2e7, 1.6e9, 8.6e9", "RPBE": "9.0e7, 7.4e8, 8.2e9, 3.1e10", "fastest_over_slowest": "19, 10, 5.3, 3.6"}, "descending by a hop": {"prefactor": "3.9e12, 3.9e12, 3.9e12, 3.9e12 (from vibrations of 3.2, 3.2 and 4.2 THz at the site, and 2.6 and 4.3 THz across the saddle)", "r²SCAN+rVV10": "2.3e1, 4.2e3, 1.5e6, 4.1e7", "PBEsol": "2.8e-1, 1.2e2, 1.2e5, 5.8e6", "RPBE": "9.4e2, 8.0e4, 1.3e7, 2.1e8", "fastest_over_slowest": "3.4e3, 6.6e2, 1.0e2, 37"}, "descending by exchange": {"prefactor": "3.3e12, 3.3e12, 3.3e12, 3.3e12 (assumed to be that for hopping on the terrace, so these rates may be tenfold off or more)", "r²SCAN+rVV10": "1.0e5, 3.4e6, 1.8e8, 1.6e9", "PBEsol": "8.3e4, 2.8e6, 1.5e8, 1.4e9", "RPBE": "3.3e7, 3.4e8, 4.7e9, 2.0e10", "fastest_over_slowest": "4.0e2, 1.2e2, 30, 14"}}, "sites_and_saddles_in_r²SCAN+rVV10": {"terrace site": {"nearest_neighbours_A": "4 Ag at 2.76", "distance_beyond_the_edge's_row_A": -4.27, "height_over_the_edge's_row_A": 1.9, "most_displaced_atom_of_the_slab": "Ag, by 0.04 Å", "adatom's_Bader_charge_e": 0.48, "adatom's_Hirshfeld_moment_muB": 4.71, "cell's_moment_muB": 5.08, "change_in_the_work_function_eV": -0.24, "atoms_around_the_adatom_A": "Cr 0.00 0.00 0.00; Ag -1.47 1.71 -1.58; Ag 1.47 1.71 -1.58; Ag -1.47 -1.16 -2.03; Ag 1.47 -1.16 -2.03; Ag 0.00 0.60 -3.81"}, "saddle on the terrace": {"energy_over_the_terrace_site_eV": 0.438, "nearest_neighbours_A": "2 Ag at 2.66", "distance_beyond_the_edge's_row_A": -4.27, "height_over_the_edge's_row_A": 2.21, "most_displaced_atom_of_the_slab": "Ag, by 0.09 Å", "adatom's_Bader_charge_e": 0.41, "adatom's_Hirshfeld_moment_muB": 4.94, "cell's_moment_muB": 5.24, "change_in_the_work_function_eV": -0.3, "adatom's_rough_share_of_the_motion_along_the_path": 0.96, "atoms_around_the_adatom_A": "Cr 0.00 0.00 0.00; Ag 0.00 -1.12 -2.41; Ag 0.00 1.80 -1.96; Ag 2.85 1.73 -1.86; Ag -2.85 -1.08 -2.30; Ag -2.85 1.73 -1.86; Ag 2.86 -1.09 -2.30"}, "site at the brink": {"energy_over_the_terrace_site_eV": 0.066, "nearest_neighbours_A": "2 Ag at 2.74, 1 Ag at 2.76, 1 Ag at 2.77", "distance_beyond_the_edge's_row_A": -1.41, "height_over_the_edge's_row_A": 1.86, "most_displaced_atom_of_the_slab": "Ag, by 0.04 Å", "adatom's_Bader_charge_e": 0.48, "adatom's_Hirshfeld_moment_muB": 4.71, "cell's_moment_muB": 5.1, "change_in_the_work_function_eV": -0.27, "atoms_around_the_adatom_A": "Cr 0.00 0.00 0.00; Ag 1.47 -1.18 -1.99; Ag -1.47 -1.18 -1.99; Ag 1.46 1.71 -1.61; Ag -1.47 1.71 -1.61; Ag 0.00 0.62 -3.77"}, "saddle of the descent by a hop": {"energy_over_the_terrace_site_eV": 0.73, "nearest_neighbours_A": "2 Ag at 2.68", "distance_beyond_the_edge's_row_A": 0.69, "height_over_the_edge's_row_A": 2.11, "most_displaced_atom_of_the_slab": "Ag, by 0.04 Å", "adatom's_Bader_charge_e": 0.37, "adatom's_Hirshfeld_moment_muB": 5.08, "cell's_moment_muB": 5.45, "change_in_the_work_function_eV": -0.38, "adatom's_rough_share_of_the_motion_along_the_path": 0.98, "atoms_around_the_adatom_A": "Cr 0.00 0.00 0.00; Ag 1.47 -0.35 -2.21; Ag -1.47 -0.36 -2.21; Ag 0.00 1.49 -3.80; Ag 1.44 -3.18 -2.56; Ag -1.44 -3.18 -2.56"}, "saddle of the descent by exchange": {"energy_over_the_terrace_site_eV": 0.51, "nearest_neighbours_A": "1 Ag at 2.60, 1 Ag at 2.64, 1 Ag at 2.70, 1 Ag at 2.87", "distance_beyond_the_edge's_row_A": -1.04, "height_over_the_edge's_row_A": 1.23, "most_displaced_atom_of_the_slab": "Ag, by 1.24 Å, with its neighbours 1 Cr at 2.64, 1 Ag at 2.67, 1 Ag at 2.72, 1 Ag at 2.92 Å", "adatom's_Bader_charge_e": 0.55, "adatom's_Hirshfeld_moment_muB": 4.55, "cell's_moment_muB": 5.09, "change_in_the_work_function_eV": -0.11, "adatom's_rough_share_of_the_motion_along_the_path": 0.44, "atoms_around_the_adatom_A": "Cr 0.00 0.00 0.00; Ag -0.98 -1.90 -1.48; Ag -0.95 2.38 -0.63; Ag 2.09 1.36 -1.03; Ag 1.97 -1.58 -1.37; Ag 0.53 0.15 -3.07; Ag -2.26 0.15 -3.13; Ag -3.63 1.29 -1.03; Ag 0.62 3.03 -2.76"}, "site at the step's foot": {"energy_over_the_terrace_site_eV": -0.397, "nearest_neighbours_A": "2 Ag at 2.75, 2 Ag at 2.82, 1 Ag at 2.85", "distance_beyond_the_edge's_row_A": 2.88, "height_over_the_edge's_row_A": -0.05, "most_displaced_atom_of_the_slab": "Ag, by 0.06 Å", "adatom's_Bader_charge_e": 0.54, "adatom's_Hirshfeld_moment_muB": 4.59, "cell's_moment_muB": 5.01, "change_in_the_work_function_eV": -0.12, "atoms_around_the_adatom_A": "Cr 0.00 0.00 0.00; Ag -1.49 -1.04 -2.07; Ag 1.48 -1.04 -2.07; Ag 1.45 1.81 -1.61; Ag -1.45 1.81 -1.61; Ag 0.00 -2.82 -0.38; Ag 0.00 0.67 -3.86; Ag 2.87 -2.83 -0.38; Ag -2.88 -2.83 -0.39"}, "saddle along the step's foot": {"energy_over_the_terrace_site_eV": -0.106, "nearest_neighbours_A": "1 Ag at 2.62, 1 Ag at 2.83, 1 Ag at 2.92, 1 Ag at 2.93", "distance_beyond_the_edge's_row_A": 2.62, "height_over_the_edge's_row_A": 0.28, "most_displaced_atom_of_the_slab": "Ag, by 0.20 Å", "adatom's_Bader_charge_e": 0.5, "adatom's_Hirshfeld_moment_muB": 4.72, "cell's_moment_muB": 5.14, "change_in_the_work_function_eV": -0.15, "adatom's_rough_share_of_the_motion_along_the_path": 0.92, "atoms_around_the_adatom_A": "Cr 0.00 0.00 0.00; Ag -0.01 -0.76 -2.51; Ag -0.01 2.09 -1.90; Ag 1.41 -2.47 -0.66; Ag -1.42 -2.47 -0.66; Ag 2.87 -0.68 -2.29; Ag -2.88 -0.68 -2.29; Ag 2.86 2.13 -1.91; Ag -2.87 2.13 -1.91"}}, "clean_surface": {"work_function_eV": {"r²SCAN+rVV10": 4.22, "PBEsol": 4.33, "RPBE": 3.98}}, "free_atom": {"moment_muB": {"r²SCAN+rVV10": 6.0, "PBEsol": 6.0, "RPBE": 6.0}}, "run_times": ["r²SCAN+rVV10 relaxation of a bulk metal in the DFT code (1 atoms): 8 s on 8 vCPUs (AMD EPYC).", "r²SCAN+rVV10 relaxation of a clean slab (80 atoms): 482 s on 16 vCPUs (AMD EPYC).", "search for sites and paths on the learned potential PET-OMat-S v1.0.0 (81 atoms): 192 s on 8 vCPUs (AMD EPYC).", "r²SCAN+rVV10 single points that steer the search in the DFT code, 8 runs (81 atoms): 19 to 24 s each on one H100.", "search for sites and paths on the learned potential PET-OMat-S v1.0.0, corrected to the DFT points so far, 2 runs (81 atoms): 230 to 231 s each on 8 vCPUs (Intel Xeon).", "r²SCAN+rVV10 points that settle a minimum, and its search for lower states, in the DFT code, 3 runs (81 atoms): 39 to 41 s each on one H100.", "r²SCAN+rVV10 points that settle a saddle, and its search for lower states, in the DFT code, 4 runs (81 atoms): 49 to 58 s each on one H100.", "r²SCAN+rVV10 single point of a clean slab, with the search for lower states, in the DFT code (80 atoms): 968 s on 16 vCPUs (AMD EPYC).", "r²SCAN+rVV10 states of a free atom in the DFT code (1 atoms): 31 s on 8 vCPUs (AMD EPYC).", "r²SCAN+rVV10 single points for the adatom's vibrations in the DFT code, 6 runs (81 atoms): 46 to 60 s each on one H100.", "PBEsol relaxation of a bulk metal in the DFT code (1 atoms): 8 s on 8 vCPUs (AMD EPYC).", "PBEsol relaxation of a clean slab, 2 runs (80 atoms): 33 to 220 s each on 16 vCPUs (AMD EPYC).", "PBEsol single point of a clean slab, with the search for lower states, in the DFT code (80 atoms): 230 s on 16 vCPUs (AMD EPYC).", "PBEsol states of a free atom in the DFT code (1 atoms): 10 s on 8 vCPUs (AMD EPYC).", "PBEsol points that settle a minimum, and its search for lower states, in the DFT code, 3 runs (81 atoms): 27 to 33 s each on one H100.", "PBEsol points that settle a saddle, and its search for lower states, in the DFT code, 4 runs (81 atoms): 33 to 55 s each on one H100.", "RPBE relaxation of a bulk metal in the DFT code (1 atoms): 8 s on 8 vCPUs (AMD EPYC).", "RPBE relaxation of a clean slab, 2 runs (80 atoms): 33 to 305 s each on 16 vCPUs (AMD EPYC).", "RPBE single point of a clean slab, with the search for lower states, in the DFT code (80 atoms): 247 s on 16 vCPUs (AMD EPYC).", "RPBE states of a free atom in the DFT code (1 atoms): 10 s on 8 vCPUs (AMD EPYC).", "RPBE points that settle a minimum, and its search for lower states, in the DFT code, 3 runs (81 atoms): 29 to 31 s each on one H100.", "RPBE points that settle a saddle, and its search for lower states, in the DFT code, 4 runs (81 atoms): 33 to 43 s each on one H100."]}